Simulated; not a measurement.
{"formula": "Sr2NiMoO6", "space_group": "I4/m", "property": "vacancy", "of": {"defect": "O vacancy", "site": ["O", "8h", 0.2229, 0.2948, 0], "charge": 0}, "method": {"name": "r²SCAN+U (U = 2.4 eV on Ni and 2.7 eV on Mo) supercell, relaxed in a fixed cell", "program": "dft", "known_error": ""}, "notes": ["It is in an antiferromagnetic supercell of 80 atoms that repeats every 11.1 Å.", "With a U, the energy of elemental O has a shift that is fitted to measured formation enthalpies.", "In the compound the chemical potential of O is at most its element's, and wherever it is lower, the vacancy costs less by as much.", "Only the neutral defect was calculated, though in a crystal with a gap a charged one may cost less.", "An element's sites are numbered in the order in which the structure lists them.", "The remaining notes are on the crystal's structure and ground state.", "In our tests on oxides of divalent Mn or Ni, the gap in r²SCAN with a U was mostly too narrow, by up to 1.8 eV.", "r²SCAN+U can choose the wrong magnetic order, or give one to a crystal that really has none."], "caution": "Some of these results are doubtful; see the notes after them.", "structure": {"cell": {"a": 5.541, "c": 7.947}, "sites": [["Sr", "4d", 0, 0.5, 0.25], ["Ni", "2a", 0, 0, 0], ["Mo", "2b", 0, 0, 0.5], ["O", "4e", 0, 0, 0.2589], ["O", "8h", 0.2229, 0.2948, 0]], "relaxed_in": "r²SCAN+U (U = 2.4 eV on Ni and 2.7 eV on Mo)", "starting_structure": "a measured one from the Crystallography Open Database"}, "values": {"formation_energy_with_its_atom_put_in_its_element_eV": 4.6, "element_as": "O₂'s fitted energy", "change_of_net_moment_muB": 0.0}, "ground_state": {"method": "r²SCAN+U", "program": "dft", "energy_above_hull_meV_per_atom": 0, "magnetic_order": "antiferromagnetic"}, "notes_on_the_results": {"notes": ["Those differ slightly, which adds to the error of any difference between the runs, and can by itself fail a check.", "Of the sites that DFT relaxed, the cheapest is O2.", "Relaxing moves the nearest atoms: 1 Mo by 0.11 Å outwards; 1 Ni by 0.12 Å outwards. The distances that shorten by 0.4 Å or more, to under 3.6 Å, are 2 O–O from 3.92 to 3.39 Å.", "The crystal's gap in r²SCAN+U is 2.58 eV, and the vacancy leaves 2.0 electrons in it, about 1.6 eV above the valence band.", "Taken as a simple anion's, the vacancy frees two electrons. A U can hold them on single atoms, so relaxations were started with them on chosen atoms, and with none chosen. In the lowest, they go mainly to 1 Mo at 1.9 Å and 1 Mo at 4.5 Å from the empty site. The moment within those atoms' spheres is 0.4 to 0.5 μB, against 0.0 in the crystal. Of the three starts, one ended in that state. The start on 1 Mo at 1.9 Å and 1 Mo at 4.2 Å ended with them on 1 Mo at 1.9 Å and 1 Mo at 4.2 Å, at about the same energy, and with a net moment of 2.0 μB in the cell against the lowest's 0.0. The start with none chosen ended with them on 1 Mo at 4.2 Å and 1 Mo at 4.7 Å, 0.14 eV higher, and with a net moment of 2.0 μB in the cell against the lowest's 0.0. Other placements may be lower.", "A learned potential (PET-OMat) gave DFT its first guesses, and found no other low minimum by pushing the atoms around this vacancy. Also relaxed: another O2, 0.10 eV higher (its largest move is O's 0.41 Å and its highest filled level lies about 1.7 eV above the valence band); O1, 0.10 eV higher (its largest move is O's 0.57 Å, its shortest new contact is O–Sr at 2.57 Å and its highest filled level lies about 1.7 eV above the valence band)."]}, "run_times": {"this_property": ["The learned potential PET-OMat, relaxations of a supercell with a vacancy (79 atoms, 3 defect positions): 63 s on 16 vCPUs (AMD EPYC).", "r²SCAN+U single point, 6 runs (spin-polarised): from 8 s (20 atoms, 32 k-points) to 3.7 min (79 atoms, 2×2×2 k-mesh) on 16 vCPUs (AMD EPYC), summing to 8.3 min.", "r²SCAN+U relaxation in a fixed cell, 10 runs (2×2×2 k-mesh, spin-polarised): from 86 s (80 atoms, 5 steps) to 8.3 min (79 atoms, 13 steps) on 16 vCPUs (AMD EPYC), summing to 47 min.", "r²SCAN+U single point, with its SCF unconverged, 2 runs (79 atoms, 2×2×2 k-mesh, spin-polarised): 6.9 to 8.9 min each on 16 vCPUs (AMD EPYC).", "r²SCAN+U single point, 2 runs (79 atoms, 2×2×2 k-mesh, spin-polarised): 21 to 39 min each on 32 vCPUs (AMD EPYC).", "Together these used 51 vCPU-hours.", "Its runs, timed or not, include those on the perfect crystal, but not any shared ones behind its element's energy."]}}